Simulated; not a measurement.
{"material": "amorphous In₈₁Zn₁₉ oxide", "nominal_atomic_percent": {"In": 33.68, "O": 58.42, "Zn": 7.9}, "how_its_cells_were_made": "The learned potential PET-MAD-S 1.6 cooled 6 melts of about 101 atoms (starting temperature 3100 to 3300 K) at 68 to 210 K/ps, with its pressure corrected to DFT's, to 45% of their starting temperature, and then to 300 K in a few ps. VASP, in r²SCAN+rVV10 without spin, then relaxed each glass's atoms and volume at 0 K. Springs kept the hot anions from pairing. So fast a quench leaves more disorder than a real glass has, and the composition may really crystallise or unmix.", "cells": 6, "density": {"method": "The volume that VASP's r²SCAN+rVV10 gave after the learned potential's quench.", "known_error": "It was 4% from the measured density (root mean square) in 45 oxide glasses and dense films.", "g_per_cm3": 6.74}, "thermal_conductivity": {"method": "Calculated by the harmonic theory of Allen and Feldman, in r²SCAN+rVV10 without spin, by our plane-wave PAW DFT code. That relaxed each cell's atoms again at its volume, to 0.003 eV/Å, and found its force constants by perturbation theory, at 500 eV and Γ. They were interpolated to 4×4×4 wavevectors, with the long-ranged forces of the Born charges. A mode's diffusivity sums its couplings to the others by the heat flux, and we gave that sum's delta function a Gaussian's standard deviation of 0.94 to 0.99 meV, which is four spacings of the lower half of the modes. The modes have Bose–Einstein statistics, and the structure is frozen at every temperature. Anharmonicity, the long free paths of sound waves, any electrons' heat and a film's interfaces are left out.", "known_error": "It usually reads low, and it failed its check on films. For about 55 bulk oxide glasses at room temperature, it gave a median 0.8 of the measured value, and 0.65 to 1.1 for eight in ten. About a quarter of those were measured as diffusivities, which we multiplied by our own heat capacities. For 19 oxide and nitride films the median was 0.8 too, but that range was 0.5 to 1.6, and it predicted the changes between one laboratory's films no better than assuming none. In–Zn and In–Ga–Zn oxides read 0.45 to 0.75, and no oxide of Hf or Zr could be checked. Other temperatures are nearly unchecked, and the cold values can be much lower still, as Si₃N₄'s was at 100 K.", "numerical_tests": "In tests on three to fourteen oxide cells each, other k-points, a higher cutoff or HSE06 moved the value at 300 K by under 2%. Twice the atoms moved Al₂O₃'s by 2%, and SiO₂'s by −1 ± 8%. VASP's force constants, with our own sum, agreed within 3% in two cells.", "cautions": ["Some of these results are doubtful; see the notes after them."], "at_300_k_w_per_m_k": 0.82, "its_standard_error_over_the_cells": 0.02, "by_cell_at_300_k_w_per_m_k": {"1": 0.774, "2": 0.811, "3": 0.885, "4": 0.836, "5": 0.807, "6": 0.804}, "thermal_diffusivity_at_300_k_mm2_per_s": 0.323, "by_temperature_w_per_m_k": {"100 K": 0.469, "150 K": 0.612, "200 K": 0.71, "250 K": 0.775, "300 K": 0.82, "400 K": 0.872, "500 K": 0.9, "600 K": 0.916}, "notes_on_the_results": {"cautions": ["In cells 3 and 5, the Bragg reflections are near or over our limit for a glass, so there may be some crystalline order."]}}, "minimum_thermal_conductivity": {"method": "Cahill and Pohl's formula, for comparison, with the speeds of sound from Voigt's averages of VASP's r²SCAN+rVV10 elastic constants. For those a learned potential proposed how the ions follow a strain.", "known_error": "For about 75 oxides and nitrides, the value at 300 K was a median 1.0 times the measured one, and 0.7 to 1.6 for eight in ten. Such cells' Young's moduli average about a fifth under the measured ones, so the speeds are probably a tenth low.", "longitudinal_and_transverse_speeds_km_per_s": [5.01, 2.48], "at_300_k_w_per_m_k": 0.9, "at_high_temperature_w_per_m_k": 1.0}, "thermodynamics": {"method": "Our harmonic sums over the same r²SCAN+rVV10 modes of our DFT code, at constant volume.", "known_error": "They weren't checked against measurements. They leave out anharmonicity, expansion, the glass transition and the configurational entropy.", "heat_capacity_j_per_g_k": {"100 K": 0.173, "150 K": 0.25, "200 K": 0.307, "250 K": 0.348, "300 K": 0.376, "400 K": 0.411, "500 K": 0.43, "600 K": 0.441}, "vibrational_entropy_at_300_k_j_per_k_and_mole_of_atoms": 22.8, "zero_point_energy_mev_per_atom": 59.0}, "vibrations": {"method": "Our sums over the same harmonic r²SCAN+rVV10 modes and Allen–Feldman diffusivities of our DFT code, with the cells pooled. A participation ratio is 1 where all atoms share a mode's energy equally.", "known_error": "They weren't checked against measurements. In four cells of various glasses, VASP's wavenumbers agreed within about 5 cm⁻¹ (root mean square). So small a cell describes the lowest band poorly, and overstates a localised mode's participation ratio.", "columns": ["per cent of the modes", "their mean diffusivity in mm²/s", "per cent of the conductivity at 300 K", "their mean participation ratio at Γ", "per cent of the infrared intensity at Γ, by the Born charges of every cell"], "by_wavenumber_per_cm": {"0 to 50": [1.9, 0.883, 6.5, 0.21, 0.4], "50 to 100": [10.3, 0.46, 18.0, 0.29, 1.3], "100 to 150": [13.1, 0.419, 20.5, 0.32, 2.1], "150 to 200": [10.1, 0.385, 14.2, 0.35, 4.2], "200 to 250": [8.7, 0.257, 7.8, 0.35, 6.3], "250 to 300": [6.5, 0.186, 4.0, 0.29, 10.3], "300 to 350": [6.8, 0.218, 4.7, 0.26, 14.7], "350 to 400": [7.1, 0.269, 5.7, 0.26, 17.8], "400 to 450": [7.2, 0.286, 5.7, 0.28, 16.6], "450 to 500": [7.1, 0.271, 4.9, 0.28, 11.6], "500 to 550": [6.9, 0.246, 4.0, 0.27, 6.1], "550 to 600": [6.2, 0.198, 2.6, 0.22, 4.1], "600 to 650": [5.0, 0.11, 1.1, 0.12, 2.3], "650 to 700": [2.6, 0.05, 0.2, 0.05, 1.7], "700 to 750": [0.5, 0.017, 0.0, 0.02, 0.4]}}, "dielectric_response": {"method": "Perturbation theory in r²SCAN+rVV10 by our DFT code, on a shifted 2×2×2 mesh, with the ions' part from the harmonic modes at Γ. One soft mode can dominate that part in a cell, so these are medians over every cell.", "known_error": "These weren't themselves checked against measurements. In 356 oxide cells both constants were a median 2% above those of a method in VASP, whose static constant erred by about 25% against measured oxides. That one was 1.6 to 1.8 times too high for five of nine films with much La or Zr, and only 0.4 to 0.6 of the four highest measured constants, those of Nb₂O₅, SrTa₂O₆, LaLuO₃ and a bismuth borate.", "electronic_dielectric_constant": 4.57, "static_dielectric_constant": 16.5, "mean_born_charges_e": {"In": 3.25, "O": -2.16, "Zn": 2.14}}, "notes_on_the_results": {"remarks": ["3 of the 6 melts showed Bragg peaks at first, and ended amorphous only when cooled again, faster."]}, "run_times": ["r²SCAN+rVV10 relaxation, perturbation theory with a field and Allen–Feldman sums in our DFT code, 6 runs (101 atoms): 620 to 768 s each on 16 vCPUs (AMD EPYC)."]}